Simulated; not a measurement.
{"step": "Mo(NH3)(PF3)2* → Mo(PF3)2* + NH3*", "face": "β-Mo₂N(001)", "about": "Part of a network of reactions for the thermal atomic layer deposition of Mo2N on itself. The slab was cut from the crystal at rev-vdW-DF2's lattice (a = 4.244, c = 7.987 Å), and is 10.3 Å thick, with its lowest 67% of atoms held and Mo and N outermost. In rev-vdW-DF2 it had the lowest surface energy of 12 endings with the film's own formula, of 8 low-index faces that aren't polar, each in its smallest cell. In rev-vdW-DF2's tests of this slab with Cl, CO and an adatom, a finer k-mesh than the energies' moved an energy of adsorption by up to 0.03 eV (1.3%), a wider cell (where the site was the same) by 0.01 eV (0.4%), and more held layers by 0.01 eV (0.6%), where the percentages are of those energies' mean size. In rev-vdW-DF2 3.5% of the bulk crystal's phonon modes are imaginary, down to 125i cm⁻¹, so it may distort, though this slab didn't. By that functional's static energies this ending would take up more N wherever the film is stable, so a lone fragment here binds to a face that would probably be partly covered. Vibrations are taken on a rigid slab, so by the reduced mass the stretch of a bond to one of its N, other than H's, can be a quarter or more too low. The film is taken to be this form of the crystal, though it may grow in another, or be amorphous.", "method": "Plane-wave PAW DFT in our DFT code. rev-vdW-DF2 made the structures and vibrations, from starts that learned potentials proposed, and r²SCAN+rVV10, optB88-vdW and RPBE are single points on those structures. optB88-vdW is close kin to rev-vdW-DF2, so their agreement shows little, and RPBE has no dispersion, so it binds large fragments too weakly. A star marks what is adsorbed. Each fragment is alone in its cell on a clean face, where a film that grows is crowded and rough. Energies are electronic, with no zero-point energy unless they say so. The slab is Mo108N54, with its lowest 108 atoms held, in a cell of 1.62 nm² by 27.5 Å, with a dipole correction. Its k-mesh is 2×2 shifted for structures and 2×2 shifted for energies, which are extrapolated from a Gaussian smearing of 0.2 eV. Each energy had a search for lower electronic states. rev-vdW-DF2's also tested for a magnet, and the other methods have spin only where it found one. Wavenumbers are with the slab held still, so by the reduced mass the stretch of a bond to one of its atoms is too low, by up to about half where that atom is much the lighter. Reactants and products are each at their lowest found, and apart, from runs that aren't among those timed here. Atoms count as bonded within 1.22 times the sum of their covalent radii plus 0.1 Å, and hollows of different stacking aren't told apart.", "search": "The learned potential PET-MAD began 18 scans and 40 guesses with the bonds half made, and refined the lowest, which it also tried at 24 other places. Another learned potential climbed from 32 copies of the lowest tops. DFT tried 4 of the lowest paths, and a lower one may exist. Moves between sites and conformers are taken to be faster than the step. One calculator jumped between all these structures, which is the likely cause of any warning on its trajectory's energy.", "known_errors": ["Against 15 barriers of small molecules on Ru, Rh, Ir and NiAl, derived from measurements (three are those of functionals that match molecular beams, one of them RPBE), the mean absolute error was 0.41 eV (46% of the mean size) in rev-vdW-DF2, 0.50 (55%) in r²SCAN+rVV10, 0.35 (39%) in optB88-vdW and 0.16 (18%) in RPBE. On average rev-vdW-DF2 put the 7 from the gas 0.56 eV (77%) too low, the 5 splittings on the surface 0.29 eV (31%) too low and the 3 recombinations 0.28 eV (22%) too high. In rev-vdW-DF2, 29 differences between them of over 0.2 eV (0.87 on average) were 58% off, and 86% had the right sign. So rev-vdW-DF2 missed our pass mark (0.2 eV and 25%, with differences under 50% off and 85% right in sign). RPBE met it. Trends between faces are barely tested. No measured case had a halogen, a precursor or a large ligand, or was on Mo or a silicide.", "In all 26 whole reactions that were checked against tabulated enthalpies (of metal halides, carbonyls and RuO₄), all four methods put the way from the gaseous precursor to the film too far uphill, by a mean 1.6 to 1.9 eV a molecule (47% to 57% of the mean size). Their spread doesn't show this error, and how it's shared among the steps is unknown.", "A random 162 steps were searched again on PET-MAD alone, about three times as hard and from another seed. In rev-vdW-DF2 its top was over 0.1 eV lower (about 14% of a typical barrier) in 24, and that much higher in 11. Only 10 of the lower ones were converged saddles that lead to the products, and those were at most 0.5 eV lower.", "As a test of the program alone, VASP made r²SCAN+rVV10 single points on the same structures for 1099 steps of smaller fragments without spin. Its barriers differed from our DFT code's by a mean 0.004 eV (0.6% of their mean size), and by at most 0.03."], "outcome": "The top is a saddle that was converged on DFT's forces, with a negative curvature along its mode. DFT relaxations from its two sides gave the structures before and after it. Those could stop at 0.05 eV/Å, so either may be a shelf and no true minimum.", "top_above_the_reactants_eV": {"rev-vdW-DF2": 0.73, "r²SCAN+rVV10": 0.8, "optB88-vdW": 0.71, "RPBE": 0.45, "range": "0.35 eV, 52% of their mean size (0.09 eV without RPBE)"}, "reaction_energy_eV": {"rev-vdW-DF2": -0.2, "r²SCAN+rVV10": -0.16, "optB88-vdW": -0.21, "RPBE": -0.08, "range": "0.13 eV, 80% of their mean size (0.05 eV without RPBE)", "signs": "agree"}, "rates": {"about": "By transition-state theory, at kT/h over the highest in free energy of the top and the two sides, with no tunnelling, diffusion or count of equivalent paths. Where two fragments meet, a constant is per site, and is to be multiplied by both coverages. The adsorbate's atoms vibrate harmonically on a rigid slab, with imaginary modes and those under 50 cm⁻¹ raised to that, which understates the entropy of what is loosely bound.", "°C": [200, 300, 400], "forward": {"rev-vdW-DF2_zero_point_change_to_the_top_eV": -0.03, "rev-vdW-DF2_prefactor_over_the_top_at_300_°C_per_s": "1.5e+13", "log10_rate_constant_per_s": {"rev-vdW-DF2": [5.6, 7.0, 7.9], "r²SCAN+rVV10": [4.9, 6.3, 7.4], "optB88-vdW": [5.8, 7.1, 8.1], "RPBE": [8.7, 9.5, 10.0], "range": [3.8, 3.2, 2.6], "range_without_RPBE": [0.9, 0.8, 0.7]}}, "backward": {"rev-vdW-DF2_zero_point_change_to_the_top_eV": -0.03, "rev-vdW-DF2_prefactor_over_the_top_at_300_°C_per_s": "2.0e+13", "log10_rate_constant_per_s": {"rev-vdW-DF2": [3.6, 5.3, 6.5], "r²SCAN+rVV10": [3.3, 5.1, 6.4], "optB88-vdW": [3.8, 5.5, 6.7], "RPBE": [8.0, 8.9, 9.6], "range": [4.7, 3.8, 3.2], "range_without_RPBE": [0.5, 0.4, 0.3]}}}, "in_rev-vdW-DF2": {"apart": {"Mo(NH3)(PF3)2*": "Mo to 3 Mo and 1 N; F to 1 Mo (×3); P to 1 Mo; P to 2 Mo", "Mo(PF3)2*": "Mo to 3 Mo and 1 N; F to 1 Mo (×4)", "NH3*": "N to 1 Mo"}, "along_the_path": {"before": {"eV_against_the_top_on_the_structures_mesh": -0.49, "parting_Mo1–N10_Å": 2.28, "bonded": "Mo to 4 Mo and 1 N; P to 1 Mo (×2); F to 1 Mo (×2)"}, "top": {"eV_against_the_top_on_the_structures_mesh": 0.0, "parting_Mo1–N10_Å": 2.56, "bonded": "Mo to 3 Mo and 1 N; F to 1 Mo (×2); P to 1 Mo; N to 1 Mo"}, "after": {"eV_against_the_top_on_the_structures_mesh": -0.17, "parting_Mo1–N10_Å": 3.22, "bonded": "Mo to 3 Mo and 1 N; F to 1 Mo (×2); N to 1 Mo"}}, "at_the_top": {"bonds_to_the_slab_Å": {"Mo1–N(s)": [2.12], "Mo1–Mo(s)": [2.4, 2.89, 3.1], "F5–Mo(s)": [2.51], "P7–Mo(s)": [3.13], "F9–Mo(s)": [2.38], "N10–Mo(s)": [2.61]}, "own_bonds_Å": {"Mo1–P3": 2.3, "F2–P3": 1.6, "P3–F4": 1.6, "P3–F5": 1.67, "Mo1–P7": 2.29, "F6–P7": 1.59, "P7–F8": 1.61, "P7–F9": 1.7, "Mo1–N10": 2.56}, "bader_charge_e": -0.41, "bader_charges_e": {"Mo1": 0.53, "F2": -0.81, "P3": 1.93, "F4": -0.8, "F5": -0.81, "F6": -0.81, "P7": 1.95, "F8": -0.8, "F9": -0.81, "N10": -1.12}, "work_function_eV": {"clean": 4.16, "with_it": 4.31}, "d_band_centre_of_the_bonded_atoms_when_clean_eV": -0.32, "largest_move_of_a_slab_atom_Å": 0.27, "wavenumbers_cm-1": "151i 37 48 57 70 84 90 92 98 105 115 163 185 188 207 219 234 270 299 320 340 356 363 406 479 488 518 530 548 737 753 762 789 1158 1547 1575 3223 3299 3403", "structure_Å": "Mo1 0.00 0.00 1.67; F2 -2.99 0.94 3.11; P3 -2.03 -0.27 2.71; F4 -2.15 -1.02 4.12; F5 -3.27 -1.21 2.08; F6 -0.28 -3.21 2.83; P7 0.67 -1.94 2.68; F8 1.28 -2.05 4.16; F9 1.96 -2.85 2.06; N10 2.12 1.25 2.37; H11 1.55 1.27 3.23; H12 2.36 2.23 2.16; H13 2.99 0.76 2.61; Mo(s) 0.12 -1.30 -0.34; N(s) 0.15 1.15 -0.10; Mo(s) -2.00 0.90 -0.22; Mo(s) 2.29 0.91 -0.21; Mo(s) -4.06 -1.21 -0.30; Mo(s) 2.29 -3.31 -0.25"}}, "notes": ["Whatever has over nine atoms other than H is in a wider cell than the rest. Each energy is taken against its own cell's clean slab."], "doubts": ["Some of these results are doubtful; see the notes after them."], "notes_on_the_results": {"doubts": ["NH3* had the program's warning on its electronic state: density in vacuum."]}, "run_times": ["a search for a fragment's poses with the learned potential PET-MAD (175 atoms): 3,517 s on 16 vCPUs (AMD EPYC).", "a search for a step's saddles with the learned potential PET-MAD (175 atoms): 5,212 s on 16 vCPUs (AMD EPYC).", "rev-vdW-DF2 search for a saddle and its ends in our DFT code, with the learned potential PET-MAD choosing the steps, 3 runs (175 atoms): 2,218 to 20,456 s each on 16 vCPUs (AMD EPYC, Intel Xeon).", "rev-vdW-DF2 relaxation of a slab in our DFT code (162 atoms): 446 s on 16 vCPUs (Intel Xeon).", "rev-vdW-DF2 single point on a slab in our DFT code, with a search for lower electronic states, 3 runs (162 to 175 atoms): 73 to 807 s each on 16 vCPUs (AMD EPYC, Intel Xeon).", "r²SCAN+rVV10 single point on a slab in our DFT code, with a search for lower electronic states, 2 runs (162 to 175 atoms): 229 to 372 s each on 16 vCPUs (AMD EPYC).", "optB88-vdW single point on a slab in our DFT code, with a search for lower electronic states, 2 runs (162 to 175 atoms): 88 to 119 s each on 16 vCPUs (Intel Xeon).", "RPBE single point on a slab in our DFT code, with a search for lower electronic states, 2 runs (162 to 175 atoms): 68 to 128 s each on 16 vCPUs (AMD EPYC, Intel Xeon).", "searches for saddles and their ends with a learned potential, and not DFT (175 atoms): 39 s on one shared H100.", "rev-vdW-DF2 relaxation of a held top in our DFT code, with the learned potential PET-MAD choosing the steps (175 atoms): 696 s on 16 vCPUs (Intel Xeon).", "rev-vdW-DF2 force constants of an adsorbate by finite differences in our DFT code, 3 runs (175 atoms): 1,053 to 2,615 s each on 16 vCPUs (AMD EPYC, Intel Xeon)."]}